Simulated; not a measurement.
{"formula": "Ti(IO3)4", "space_group": "P-1", "property": "band gap under pressure", "method": {"name": "r²SCAN, from cells of slightly less and more volume with the shape and atoms relaxed, at 0 K", "program": "dft", "known_error": "In our tests of r²SCAN on nine mostly stiff crystals without moments, the gap's dE/d ln V was on average 1.0 eV from the measured one and its dE/dP 7 meV per GPa, though a soft crystal's error per GPa can be many times that."}, "notes": ["The slopes leave out spin–orbit coupling, which can change them.", "The remaining notes are on the crystal's structure and ground state.", "The gap in r²SCAN is typically 20 to 30% too narrow, by our tests."], "structure": {"cell": {"a": 5.38, "b": 6.813, "c": 7.521, "alpha": 89.91, "beta": 75.39, "gamma": 77.88}, "sites": [["Ti", "1a", 0, 0, 0], ["I", "2i", 0.0761, 0.3149, 0.3216], ["I", "2i", 0.4818, 0.2611, 0.7768], ["O", "2i", 0.0621, 0.738, 0.872], ["O", "2i", 0.1551, 0.4423, 0.6124], ["O", "2i", 0.262, 0.9036, 0.1304], ["O", "2i", 0.2751, 0.0743, 0.7991], ["O", "2i", 0.3389, 0.8005, 0.4557], ["O", "2i", 0.3483, 0.4045, 0.1828]], "relaxed_in": "r²SCAN", "starting_structure": "a calculated one from the Open Quantum Materials Database"}, "values": {"gap_slope_with_pressure_meV_per_GPa": null, "gap_slope_with_log_volume_eV": null, "least_direct_gap_slope_with_log_volume_eV": null, "hydrostatic_bulk_modulus_GPa": null}, "ground_state": {"method": "r²SCAN", "program": "dft", "energy_above_hull_meV_per_atom": 0, "band_gap_eV": 2.81, "band_gap_with_spin_orbit_eV": 2.78, "magnetic_order": "none"}, "notes_on_the_results": {"notes": ["Under pressure the cell's shape doesn't follow smoothly, so the numbers that follow may be far off, and don't count as results. With 2% less and more volume (steps of 0.02 in ln V), and the shape and atoms relaxed, the pressure changes by +0.50 and −0.45 GPa, which is a bulk modulus of 23.9 GPa. Each 1% of volume changes a by 0.03%, b by 0.53% and c by 0.26%, and the angles too. Since layers, chains and molecules are too easily squeezed without dispersion forces, that modulus can't be trusted, and nor can a slope per GPa, so neither counts as a result. The r²SCAN gap changes by −13 meV when squeezed and by +14 meV when stretched, so dE/d ln V is 0.68 eV and dE/dP is −28.4 meV per GPa. The least direct gap changes by −10 meV when squeezed and by +11 meV when stretched, so its dE/d ln V is 0.54 eV and its dE/dP is −22.8 meV per GPa."]}, "run_times": {"this_property": ["r²SCAN relaxation in a fixed cell, 11 runs (17 atoms, 168 k-points): from 14 s (1 step) to 64 s (9 steps) on 16 vCPUs (AMD EPYC), summing to 8.7 min.", "r²SCAN single point with band energies, 3 runs (17 atoms, 45 k-points, bands at 97 k-points): 10 to 18 s each on 16 vCPUs, summing to 39 s.", "Together these used 2.5 vCPU-hours."]}}